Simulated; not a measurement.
{"formula": "C4H8Cl4O2Te", "space_group": "Cmcm", "property": "orbital make-up of the electronic states", "method": {"name": "r²SCAN+rVV10, with Löwdin's projections of the states", "program": "our DFT code", "known_error": "In our tests on 61 crystals, our DFT code and VASP agreed within 0.05 eV on a centre and 1 point on a share nine times in ten, but another choice of orbitals often changes a share by 10 to 60% of itself, and typically moves a centre by 0.1 eV, or by 0.3 for an early metal's d and 0.7 for a metal's p."}, "notes": ["Our DFT code projects the states on free atoms' orbitals, made orthogonal by Löwdin's method, and our own script averages over energy, so counts and shares are approximate.", "A shell's centre is the mean energy of the middle 80% of its filled states, over all its element's atoms, and its marks are the means around their 10% and 90% points. Its count includes its share of the bonds, so a formally empty shell has one too.", "What a shell has below the lowest energy that is counted, as in the 2s bands of N, O and F, is left out, so its count can be short.", "Energies are from the valence-band top, and states are counted down to −12 eV, or −17 for Te 5s. A shell may have gaps between its marks, so its centre is a mean and needn't be a level. Weight in a distant band can pull a mark far out, and the centre too.", "The shares of the highest filled and the lowest empty state are means over any states that are degenerate with them. Those within 0.3 eV can differ, since a flatter band nearby can outweigh that state.", "The rest of the states lies in shells that aren't named, such as most elements' outer s, or in no orbital, as between the atoms.", "These states are calculated without spin–orbit coupling, which would split Te 5p.", "The remaining notes are on the crystal's structure and ground state.", "In a crystal of molecules, the gap in r²SCAN+rVV10 was typically 35 to 45% narrower than by G₀W₀ in our tests.", "With spin–orbit coupling a gap in r²SCAN+rVV10 is usually too narrow, so it needn't be nearer the real one than the gap without."], "structure": {"cell": {"a": 9.54, "b": 7.779, "c": 13.347}, "sites": [["C", "16h", 0.1234, 0.0791, 0.0326], ["H", "16h", 0.1245, 0.1954, 0.5138], ["H", "16h", 0.2132, 0.078, 0.0831], ["O", "8f", 0, 0.0803, 0.0945], ["Te", "4c", 0, 0.2866, 0.25], ["Cl", "8f", 0, 0.4944, 0.1209], ["Cl", "8g", 0.2379, 0.8004, 0.25]], "relaxed_in": "r²SCAN+rVV10", "starting_structure": "a measured one from the Crystallography Open Database"}, "values": {"filled_shells": {"C 2p": {"electrons_per_atom": 2.7, "centre_eV": -5.23, "lower_mark_eV": -8.3, "upper_mark_eV": -2.3}, "H 1s": {"electrons_per_atom": 0.7, "centre_eV": -5.1, "lower_mark_eV": -9.7, "upper_mark_eV": -1.8}, "O 2p": {"electrons_per_atom": 4.5, "centre_eV": -4.14, "lower_mark_eV": -9.0, "upper_mark_eV": -0.8}, "Te 5s": {"electrons_per_atom": 1.9, "centre_eV": -10.88, "lower_mark_eV": -16.3, "upper_mark_eV": -1.7}, "Te 5p": {"electrons_per_atom": 2.1, "centre_eV": -4.7, "lower_mark_eV": -5.9, "upper_mark_eV": -2.5}, "Cl 3p": {"electrons_per_atom": 5.4, "centre_eV": -2.1, "lower_mark_eV": -4.6, "upper_mark_eV": -0.9}}, "shares_within_0.3_eV_of_the_valence_band_top_percent": {"O 2p": 38, "Cl 3p": 30, "C 2p": 16, "Te 5s": 7, "H 1s": 5, "Te 5p": 2, "the rest": 3}, "shares_within_0.3_eV_of_the_conduction_band_bottom_percent": {"Te 5p": 51, "Cl 3p": 32, "Te 5s": 3, "C 2p": 2, "O 2p": 2, "H 1s": 1, "the rest": 9}, "shares_of_the_highest_filled_state_percent": {"O 2p": 40, "Cl 3p": 27, "C 2p": 17, "Te 5s": 7, "H 1s": 5, "Te 5p": 1, "the rest": 3}, "shares_of_the_lowest_empty_state_percent": {"Te 5p": 50, "Cl 3p": 32, "Te 5s": 4, "C 2p": 3, "O 2p": 1, "H 1s": 1, "the rest": 10}}, "ground_state": {"method": "r²SCAN+rVV10", "program": "our DFT code", "energy_above_hull_meV_per_atom": 178, "magnetic_order": "none"}, "notes_on_the_results": {"notes": ["The remaining notes are on the crystal's structure and ground state.", "Its volume ends 7% smaller than in the measured structure from which it began. The calculation leaves out thermal and zero-point expansion.", "The crystal's relaxation began in space group P2_1/m with 38 atoms in the primitive cell, and ended within 0.03 Å of the higher symmetry of space group Cmcm."]}, "run_times": {"this_property": ["Our DFT code, r²SCAN+rVV10 single point with density of states (38 atoms, 48 k-points, 405-point k-mesh for the density of states): 1.9 min on 16 vCPUs (Intel Xeon)."]}}